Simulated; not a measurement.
{"material": "rutile TiO₂ with 1 Y for Ti and 1 Ta for Ti in 8 formula units, in the lowest arrangement found, stress-free", "wanted": "its energy against competing phases", "series": ["rutile TiO₂ with 1 M for Ti and 1 Ta for Ti in 8 formula units, in the lowest arrangement found, stress-free: M changes", "rutile TiO₂ with 1 Y for Ti in 8 formula units, made neutral, in the lowest arrangement found, stress-free: what makes it neutral changes", "rutile TiO₂ with 1 Y for Ti and 1 M for Ti in 8 formula units, in the lowest arrangement found, stress-free: M changes", "rutile TiO₂ with n times 1 Y for Ti and 1 Ta for Ti, in the lowest arrangement found, stress-free: the share changes"], "method": "Plane-wave PAW DFT in VASP 6.6.1 (a patched build, r10), at 0 K and without spin, in a neutral periodic cell, Ti₆YTaO₁₆. It has a cutoff of 600 eV, mostly the GW potentials, a correction for Pulay stress, and 16 k-points, moved a quarter of a step off Γ. The learned potential PET-MAD relaxed all 4 distinct arrangements of the added and missing atoms. It then searched for distortions from 37 shaken starts, and PBEsol relaxed its lowest 3 minima and went on from the lowest. As the cell repeats, its added Y and Ta atoms form endless rows of sites under 4.7 Å apart. Each functional relaxed the atoms and the lattice itself, and went on downhill wherever a vibration at Γ was unstable, alone or with a strain, whose stiffness was taken from the learned potential. So only distortions with this cell's period were tried. Each other phase has its own search and relaxations, in a cell and on a k-mesh of its own. The α-PbO₂-type cell had no test of its vibrations in DFT. HSE06's energies are for the r²SCAN+rVV10 structures, as PBEsol's on a fine k-mesh plus the hybrid's change from it on a coarse one.", "definitions": "A formula unit is that of the undoped host, TiO₂, with its share of any added or missing atoms. Energies have no zero-point or thermal part, and no surfaces. A cell's framework is the bonds of the cations on Ti's sites, up to 1.3 times each one's mean length. The cell counts as its phase while it keeps most of the ideal framework's bonds, gains few others, and keeps roughly its shape, so it may be tilted, distorted, or rebuilt around a dopant. Coordinations are Hoppe's effective ones.", "known_errors": ["Against measurements, where the first method is judged by marks that were set beforehand.", "The enthalpy from undoped rutile to anatase, brookite and α-PbO₂-type TiO₂, in r²SCAN+rVV10, PBEsol, the LDA and HSE06: 3 changes are off by 169%, 287%, 240% and 305% of their mean size (mark 50%); the sign is right in 0, 0, 0 and 0 of 3 (mark 100%). That misses.", "Every method here puts undoped anatase, brookite and α-PbO₂-type TiO₂ below rutile, though all three are measured to lie above it.", "In four cases, finer k-meshes moved these energies by up to 1.5 meV per formula unit (6% of that difference), and HSE06's by up to 4 meV (1% of that one).", "A doped cell is one arrangement, and not an average over them. So the arrangement, and the cell's shape, can decide the sign of a change, and of a trend with the share.", "The learned potential slightly favours polar forms. Of the first 135 cells that were searched again from another seed, two ended lower, by 1 and 4 meV per formula unit. "], "the anatase phase's energy over the rutile one's, in meV per formula unit": {"r²SCAN+rVV10": -10.4, "PBEsol": -66.6, "LDA": -39.2, "HSE06": -100.0, "methods_agree_on_the_sign": "yes"}, "the α-PbO₂-type phase's energy over the rutile one's, in meV per formula unit": {"r²SCAN+rVV10": -94.0, "PBEsol": -79.7, "LDA": -122.5, "HSE06": -43.5, "methods_agree_on_the_sign": "yes"}, "changes": {"from": "rutile TiO₂, stress-free", "the anatase phase's energy over the rutile one's, in meV per formula unit": {"r²SCAN+rVV10": -6.1, "PBEsol": -3.8, "LDA": -4.6, "HSE06": -8.7, "methods_agree_on_the_sign": "yes"}, "the α-PbO₂-type phase's energy over the rutile one's, in meV per formula unit": {"r²SCAN+rVV10": -67.4, "PBEsol": -57.3, "LDA": -94.0, "HSE06": -37.3, "methods_agree_on_the_sign": "yes"}}, "each_phase_in_r²SCAN+rVV10": {"rutile": {"space_group": "Cm", "a_b_c_A": [4.69, 4.69, 3.037], "volume_per_formula_unit_A3": 33.38, "mean_bond_A_and_coordination": {"Ti": [1.943, 5.5], "Y": [2.193, 6.0], "Ta": [1.981, 5.9]}, "framework's_bonds": {"ideal": 48, "lost": 0, "new": 0}, "largest_shift_from_an_ideal_site_A": 0.28, "HSE06_gap_eV": 3.61}, "anatase": {"space_group": "P1", "a_b_c_A": [3.846, 3.785, 10.096], "volume_per_formula_unit_A3": 36.74, "mean_bond_A_and_coordination": {"Ti": [1.939, 5.7], "Y": [2.214, 5.8], "Ta": [1.972, 5.9]}, "framework's_bonds": {"ideal": 48, "lost": 1, "new": 0}, "largest_shift_from_an_ideal_site_A": 0.55, "HSE06_gap_eV": 3.66}, "α-PbO₂-type": {"space_group": "C2", "a_b_c_A": [4.645, 5.421, 4.975], "volume_per_formula_unit_A3": 31.26, "mean_bond_A_and_coordination": {"Ti": [1.94, 5.6], "Ta": [2.078, 6.8], "Y": [2.287, 7.0]}, "framework's_bonds": {"ideal": 48, "lost": 0, "new": 4}, "largest_shift_from_an_ideal_site_A": 0.69, "HSE06_gap_eV": 4.39}}, "notes_on_the_results": {"doubts": ["The α-PbO₂-type cell is partly rebuilt, since its framework has 4 bonds that the ideal phase lacks."]}, "run_times": ["a search with the learned potential PET-MAD, 3 runs (24 atoms): 76 to 168 s each on 16 vCPUs (AMD EPYC, Intel Xeon).", "PBEsol relaxation in VASP, 14 runs (24 atoms): 99 to 1,289 s each on 16 vCPUs (AMD EPYC, Intel Xeon).", "PBEsol forces on displaced atoms in VASP, 14 runs (24 atoms): 679 to 1,650 s each on 16 vCPUs (AMD EPYC, Intel Xeon).", "r²SCAN+rVV10 relaxation in VASP, 3 runs (24 atoms): 477 to 1,074 s each on 16 vCPUs (AMD EPYC).", "PBEsol permittivity and Born charges by perturbation theory in VASP, 3 runs (24 atoms): 580 to 1,309 s each on 16 vCPUs (AMD EPYC).", "r²SCAN+rVV10 forces on displaced atoms in VASP, 10 runs (24 atoms): 591 to 1,376 s each on 16 vCPUs (AMD EPYC, Intel Xeon).", "r²SCAN+rVV10 relaxation under constant forces in VASP, 6 runs (24 atoms): 702 to 2,024 s each on 16 vCPUs (AMD EPYC).", "r²SCAN+rVV10 levels on a fine mesh in VASP (24 atoms): 428 s on 16 vCPUs (Intel Xeon).", "PBEsol relaxation under constant forces in VASP, 2 runs (24 atoms): 452 to 723 s each on 16 vCPUs (AMD EPYC, Intel Xeon).", "PBEsol levels on a fine mesh in VASP, 4 runs (24 atoms): 266 to 450 s each on 16 vCPUs (AMD EPYC).", "LDA relaxation in VASP, 3 runs (24 atoms): 163 to 684 s each on 16 vCPUs (AMD EPYC, Intel Xeon).", "LDA forces on displaced atoms in VASP, 6 runs (24 atoms): 215 to 856 s each on 16 vCPUs (AMD EPYC, Intel Xeon).", "LDA permittivity and Born charges by perturbation theory in VASP (24 atoms): 1,257 s on 16 vCPUs (Intel Xeon).", "LDA relaxation under constant forces in VASP, 2 runs (24 atoms): 653 to 810 s each on 16 vCPUs (AMD EPYC, Intel Xeon).", "LDA levels on a fine mesh in VASP (24 atoms): 294 s on 16 vCPUs (AMD EPYC).", "HSE06 single point in VASP, 3 runs (24 atoms): 1,064 to 1,990 s each on 32 vCPUs (AMD EPYC, Intel Xeon).", "dielectric-dependent hybrid single point in VASP (24 atoms): 982 s on 32 vCPUs (AMD EPYC).", "a search with the learned potential PET-MAD (24 atoms): 139 s on 32 vCPUs (AMD EPYC)."]}